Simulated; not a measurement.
{"formula": "Li8Nb2O9", "space_group": "P-1", "property": "point defect", "of": {"defect": "interstitial Li"}, "method": {"name": "DD-RSH-CAM supercell at one k-point, with the atoms held where r²SCAN left them after a search in PBEsol, and corrected for its size", "program": "VASP 6.6.1, with our DFT code for the band gap and the permittivities, and pydefect 0.10.1 for the correction"}, "notes": ["Charges from +1 to −1 were calculated, in a supercell of 152 atoms whose images lie 8.8 Å apart. There, at one mean-value k-point, away from Γ, VASP relaxed six defect structures with PBEsol, and then, with r²SCAN, the best at each charge that the defect held. A relaxation stops, often at its first step in the second functional, once it is predicted to gain under 4 meV more in the first or 8 meV in the second, and that gain is counted. One that runs out of steps may have up to 50 meV left. The size correction (after Kumagai and Oba) uses a static permittivity of 18 to 21 by axis.", "The exact exchange is cut off at 7.0 Å, the radius of a sphere of the supercell's volume, but the nearest images lie only 8.8 Å apart. A bond's or an ion's electrons spread over an Å or two, so they partly exchange with their own copies, which lowers the valence band, and can put a level in DD-RSH-CAM too high in the gap by perhaps 0.2 eV.", "Only its likeliest places were calculated, so a lower one may have been missed.", "The remaining notes are on the crystal's structure and ground state.", "In a wide-gap oxide of Ti, V, Nb, Ta, Mo or W, the gap in r²SCAN is typically 0 to 15% below the measured edge of absorption, by our tests."], "caution": "Some of these results are doubtful; see the notes after them.", "structure": {"cell": {"a": 5.845, "b": 8.763, "c": 15.144, "alpha": 87.15, "beta": 79.16, "gamma": 70.65}, "sites": [["Li", "2i", 0.0216, 0.1257, 0.0429], ["Li", "2i", 0.0672, 0.6216, 0.462], ["Li", "2i", 0.0913, 0.8776, 0.7368], ["Li", "2i", 0.0957, 0.4083, 0.1429], ["Li", "2i", 0.1705, 0.6239, 0.2383], ["Li", "2i", 0.1751, 0.8702, 0.5372], ["Li", "2i", 0.2056, 0.3732, 0.9605], ["Li", "2i", 0.2445, 0.909, 0.3459], ["Li", "2i", 0.2856, 0.6274, 0.0498], ["Li", "2i", 0.2897, 0.3758, 0.7625], ["Li", "2i", 0.3297, 0.1289, 0.4456], ["Li", "2i", 0.3684, 0.8394, 0.1599], ["Li", "2i", 0.416, 0.3789, 0.5235], ["Li", "2i", 0.4395, 0.8771, 0.9781], ["Li", "2i", 0.4496, 0.1246, 0.261], ["Li", "2i", 0.4741, 0.6589, 0.6483], ["Nb", "2i", 0.0065, 0.3735, 0.3498], ["Nb", "2i", 0.1413, 0.1245, 0.8565], ["Nb", "2i", 0.2426, 0.1274, 0.6385], ["Nb", "2i", 0.3924, 0.6237, 0.8553], ["O", "2i", 0.0229, 0.3555, 0.8567], ["O", "2i", 0.0367, 0.1369, 0.5546], ["O", "2i", 0.0422, 0.8739, 0.2523], ["O", "2i", 0.1005, 0.6342, 0.9404], ["O", "2i", 0.1034, 0.3764, 0.6574], ["O", "2i", 0.1302, 0.1431, 0.3436], ["O", "2i", 0.1462, 0.8877, 0.0629], ["O", "2i", 0.193, 0.6235, 0.7494], ["O", "2i", 0.2053, 0.3842, 0.4365], ["O", "2i", 0.2638, 0.8731, 0.8429], ["O", "2i", 0.2775, 0.6142, 0.5593], ["O", "2i", 0.3094, 0.3725, 0.2471], ["O", "2i", 0.3401, 0.113, 0.9437], ["O", "2i", 0.359, 0.8961, 0.643], ["O", "2i", 0.4217, 0.364, 0.0563], ["O", "2i", 0.4238, 0.1251, 0.7506], ["O", "2i", 0.4747, 0.8575, 0.441], ["O", "2i", 0.4882, 0.6059, 0.1558]], "relaxed_in": "r²SCAN", "starting_structure": "a calculated one from the Materials Project"}, "values": {"stable_charges": null, "transition_levels": null}, "ground_state": {"method": "r²SCAN", "program": "our DFT code", "energy_above_hull_meV_per_atom": 0, "magnetic_order": "none"}, "notes_on_the_results": {"notes": ["VASP then ran DD-RSH-CAM on two of the defect's structures and on the perfect cell, with the atoms held. Those are the states that were stable in r²SCAN or might become so, and the hybrid hasn't tested any other charge. The valence-band top is the perfect cell's highest level, moved by r²SCAN's step from its k-point to the true top, and the gap of 6.6 eV is DD-RSH-CAM's by our DFT code. DD-RSH-CAM's share of exact exchange falls from 100% at short range to 27% at long range, which is the inverse of the crystal's electronic permittivity, and is half way between at 0.4 Å. Where a band edge is made of d levels whose shell isn't full, DD-RSH-CAM's gap can be far too wide: by 1 to 3 eV in the monoxides from MnO to NiO (Liu et al., 2020, J. Phys.: Condens. Matter 32, 015502). In our tests it is 0.7 eV too wide in TiO₂, whose shell is empty, and in LiCoO₂, whose cobalt has no moment, it is 6.5 eV where HSE06 gives 4.2.", "Its levels in DD-RSH-CAM aren't settled, since the exact exchange reaches too far for a supercell of this shape.", "Counting from the valence-band top, the study from r²SCAN's energies, in HSE06's gap of 4.9 eV, has (+1/0) at 4.25 eV. That puts (+1/0) 0.69 eV below HSE06's conduction-band bottom. That study's energy at a charge of 0 isn't plain r²SCAN's, whose self-interaction tends to spread a carrier. The trapped electron's energy is taken from its orbital, as calculated in the same structure without that carrier.", "These further numbers aren't settled. By DD-RSH-CAM's own states, at +1 and 0, (+1/0) lies 1.18 eV below the conduction-band bottom."], "on_the_method": {"known_error": "This sort of defect wasn't checked systematically, but donors' levels deeper than 0.1 eV were 0.4 eV from measured ones on average, and anion vacancies' 0.2 eV."}}, "run_times": {"this_property": ["Our DFT code, r²SCAN DFPT permittivity and Born charges with their ground state (76 atoms, 16 k-points, further k-points of its own for the field's response): 32 s on 16 vCPUs (AMD EPYC).", "Our DFT code, RPA@r²SCAN dielectric matrix at one q-point with its ground state (76 atoms, 2 k-points, 2,998 empty bands, 100 eV screening cutoff): 10 min on 16 vCPUs (Intel Xeon).", "Our DFT code, DD-RSH-CAM single point (76 atoms, 12 k-points): 4.4 min on 32 vCPUs (Intel Xeon).", "Our DFT code, DD-RSH-CAM's screened stand-in single point with band energies (76 atoms, 12 k-points, bands at 3 k-points): 7.0 min on 32 vCPUs (Intel Xeon).", "Our DFT code, r²SCAN single point (76 atoms, 16 k-points): 25 s on 4 vCPUs (Intel Xeon 6975P-C).", "Our DFT code, HSE06 single point with band energies (76 atoms, 12 k-points, bands at 3 k-points): 5.0 min on 32 vCPUs (Intel Xeon).", "Our DFT code, r²SCAN single point with band energies (76 atoms, 30 k-points, bands at 4 k-points): 11 s on 16 vCPUs (AMD EPYC).", "Our DFT code, r²SCAN DFPT Γ-point phonons, permittivity and Born charges with their ground state (76 atoms, 16 k-points, further k-points of its own for the field's response): 13 s on one H100 GPU.", "pydefect, finite-size charge corrections, 15 runs: 2 to 11 s each on 4 vCPUs, summing to 68 s.", "Its runs, timed or not, include those on the perfect crystal, and the semilocal search for the defect's structures."]}}